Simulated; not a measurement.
{"formula": "LaNbO4", "space_group": "C2/c", "property": "point defect", "of": {"defect": "Ce on La's site"}, "method": {"name": "HSE06 supercell at one k-point, with the atoms held where r²SCAN left them after a search in PBEsol, and corrected for its size", "program": "VASP 6.6.1, with our DFT code for the band gap and the permittivities, and pydefect 0.10.1 for the correction", "known_error": "Levels of a 4f shell weren't checked against measurement, but in r²SCAN Eu's lay 1.1 and 2.9 eV nearer the valence band, in two crystals, than an empirical model of spectra puts them."}, "notes": ["Charges from +1 to −3 were calculated, in a supercell of 60 atoms whose images lie 10.3 Å apart. There, at one mean-value k-point, away from Γ, VASP relaxed 17 defect structures with PBEsol, and then, with r²SCAN, the best at each charge that the defect held. A relaxation stops, often at its first step in the second functional, once it is predicted to gain under 4 meV more in the first or 8 meV in the second, and that gain is counted. One that runs out of steps may have up to 50 meV left. The size correction (after Kumagai and Oba) uses a static permittivity of 14 to 41 by axis.", "The remaining notes are on the crystal's structure and ground state.", "In a wide-gap oxide of Ti, V, Nb, Ta, Mo or W, the gap in r²SCAN is typically 0 to 15% below the measured edge of absorption, by our tests."], "caution": "Some of these results are doubtful; see the notes after them.", "values": {"stable_charges": null, "transition_levels": null}, "structure": {"cell": {"a": 7.401, "b": 11.563, "c": 5.241, "beta": 131.53}, "sites": [["La", "4e", 0, 0.1287, 0.25], ["Nb", "4e", 0, 0.6069, 0.25], ["O", "8f", 0.1497, 0.2949, 0.6602], ["O", "8f", 0.2386, 0.4665, 0.179]], "relaxed_in": "r²SCAN", "starting_structure": "a measured one from the Crystallography Open Database"}, "ground_state": {"method": "r²SCAN", "program": "our DFT code", "energy_above_hull_meV_per_atom": 0, "magnetic_order": "none"}, "notes_on_the_results": {"notes": ["VASP then ran HSE06 on four of the defect's structures and on the perfect cell, with the atoms held. Those are the states that were stable in r²SCAN or might become so, and the hybrid hasn't tested any other charge. The valence-band top is the perfect cell's highest level, moved by r²SCAN's step from its k-point to the true top, and the gap of 5.4 eV is HSE06's by our DFT code.", "Its levels in HSE06 aren't settled, since not every run finished soundly.", "Counting from the valence-band top, the study from r²SCAN's energies, in the same gap, has (+1/0) at 2.80 eV.", "These further numbers aren't settled. By HSE06's own states, at +1 and 0, (+1/0) lies 2.24 eV above the valence-band top."]}, "run_times": {"this_property": ["Our DFT code, r²SCAN single point (12 atoms, 60 k-points): 9 s on 4 vCPUs (AMD EPYC).", "Our DFT code, HSE06 single point with band energies (12 atoms, 32 k-points, bands at 6 k-points): 83 s on 16 vCPUs (AMD EPYC).", "Our DFT code, r²SCAN single point with band energies (12 atoms, 128 k-points, bands at 4 k-points): 12 s on 4 vCPUs (AMD EPYC).", "Our DFT code, r²SCAN DFPT Γ-point phonons, permittivity and Born charges with their ground state (12 atoms, 60 k-points, further k-points of its own for the field's response): 13 s on 16 vCPUs (AMD EPYC).", "Our DFT code, r²SCAN DFPT Γ-point phonons with their ground state (12 atoms, 224 k-points): 48 s on 16 vCPUs (Intel Xeon).", "pydefect, finite-size charge corrections, 19 runs: 2 to 3 s each on 4 vCPUs (AMD EPYC), summing to 44 s.", "Its runs, timed or not, include those on the perfect crystal, and the semilocal search for the defect's structures."]}}